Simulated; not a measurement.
{"formula": "Ag3Mg2SbO6", "space_group": "P3_112", "property": "Mössbauer parameters", "of": {"nucleus": "121Sb"}, "method": {"name": "r²SCAN", "program": "dft", "known_error": "In our tests its isomer shifts missed 16 measured ones by 0.5 mm/s on average, and its quadrupole couplings missed 83 measured ones of various elements, three of them Sb's, by 10% in the median."}, "notes": ["The parameters are for atoms at rest. Velocities are for the γ ray of 37.13 keV. The coupling is eQVzz, for the ground level's tabulated quadrupole moment Q of −543 mb (Stone, IAEA, INDC(NDS)-0833, 2021).", "The isomer shift is against InSb, from the density at the nucleus by a straight line that is fitted to the measured shifts of 16 sites. In our tests that line put InSb itself at +0.47 mm/s, and not at zero. How well it ranks similar crystals hasn't been tested.", "Spin–orbit coupling is left out, which can move the gradients at and beside Sb. In our tests it moved some heavy elements' by next to nothing, and Bi's in Bi₂Se₃ by over half.", "The remaining notes are on the crystal's structure and ground state.", "r²SCAN puts Cu's and Ag's filled d levels too high, so such a compound's gap is typically 0.8 to 1.5 eV too narrow, and can close."], "values": {"sites": {"Sb": {"isomer_shift_mm_per_s": 7.67, "quadrupole_coupling_mm_per_s": -2.14, "Vzz_1e21_V_per_m2": 4.87, "asymmetry": 0.01, "Vzz_axis": "along c"}}}, "structure": {"cell": {"a": 5.356, "c": 18.71}, "sites": [["Ag", "3a", 0.107, 0.893, "1/3"], ["Ag", "3a", 0.4441, 0.5559, "1/3"], ["Ag", "3a", 0.7813, 0.2187, "1/3"], ["Mg", "3b", 0.4451, 0.5549, "5/6"], ["Mg", "3b", 0.7784, 0.2216, "5/6"], ["Sb", "3b", 0.1118, 0.8882, "5/6"], ["O", "6c", 0.0957, 0.2079, 0.5549], ["O", "6c", 0.1118, 0.5424, 0.1117], ["O", "6c", 0.4314, 0.2074, 0.8883]], "relaxed_in": "r²SCAN", "starting_structure": "a guess, made by putting other elements into another crystal's structure, and relaxing or resizing it with learned potentials"}, "ground_state": {"method": "r²SCAN", "program": "dft", "energy_above_hull_meV_per_atom": 0, "magnetic_order": "none"}, "notes_on_the_results": {"notes": ["By Löwdin's projections, Sb's valence shell holds 1.02 s and 1.83 p electrons, of which the p orbital along the axis of Vzz holds 0.60 electrons, and the two across it 0.62 each on average. These counts move charge from anions to cations, so they compare only between sites with like neighbours, and to about 0.03 electron. In our tests an imbalance of under 0.2 electron followed the gradient poorly. In a few test crystals an s electron was worth about −19 mm/s of shift, and a p electron +1."]}, "run_times": {"this_property": ["r²SCAN single point with electric field gradients (36 atoms, 98 k-points): 15 s on 16 vCPUs (AMD EPYC).", "r²SCAN single point (36 atoms, 98 k-points): 23 s on 16 vCPUs (AMD EPYC).", "Together these used 10 vCPU-minutes."]}}